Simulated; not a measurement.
{"property": "hyperfine couplings of a paramagnetic defect, as ESR and ENDOR would see them", "host": "monoclinic HfO₂", "formula": "HfO2", "defect": "an interstitial Ag", "symbol": "Ag_i", "charge": 0, "spin_S": "1/2", "method": "Every coupling is calculated by DFT, and not measured, in the plane-wave PAW program VASP 6.6.1 (a patched build), with the tensors as in Szász, Hornos, Marsman and Gali (Phys. Rev. B 88, 075202). Each is under its method's name: the screened hybrid HSE06; DD-PBE0, an unscreened hybrid with a share of 1/ε∞ = 0.22 of exact exchange (with ε∞ from r²SCAN in our DFT code); the meta-GGA r²SCAN; or the GGA PBEsol. With less exact exchange a trapped carrier tends to spread further. The cell has 144 sites, on r²SCAN's lattice from our DFT code, with the Γ point alone, a cutoff of 400 eV and the PAW files Ag_sv_GW, Hf_sv and O. The starting structure and the spin came from an earlier search over sites, shapes and spins, in r²SCAN and HSE06 in our DFT code. HSE06 relaxed it at that spin, aiming at forces under 0.05 eV/Å. Each method was then made self-consistent at that one structure and spin, from HSE06's orbitals. The contact term includes VASP's perturbative term for the core's polarisation at Ag and O, which VASP finds with a GGA's potential in every method. It leaves out the frozen core's polarisation at Hf. No quadrupole coupling is given for Hf, as the field gradient there depends too much on the PAW file or on spin–orbit coupling. The calculation is scalar-relativistic, with no spin–orbit coupling, and so has no g shift and no orbital term. It has no vibrations either. Nuclear spins, moments and abundances are from EasySpin's table, after Stone (IAEA INDC(NDS)-0658 and 0650).", "lab_check": "For transition-metal guests' own nuclei, the method missed its check against 28 measured couplings: HSE06's median error in a coupling's size was 39%, with 8 within 30%. DD-PBE0's was 39%, r²SCAN's 51% and PBEsol's 48%. Even the 16 d³ and d⁵ ions of V to Fe, which have little orbital moment, were all too small in size in HSE06, by 30 to 57%. The 5 d⁷ and d⁸ ions of Co, Ni and Cu, whose orbital term is left out, were all too large, by 15 to 216%. For nuclei other than transition-metal guests' own, the method passed its check against 73 measured couplings of 45 centres: HSE06's median error in a coupling's size was 7%, with 65 within 30%. DD-PBE0's was 7%, r²SCAN's 10% and PBEsol's 19%. HSE06's median error in 16 measured quadrupole couplings' sizes was 8%, and 58 of 71 centres had the point group of their source's model. Signs weren't checked, and many of the measured values were read from abstracts or from others' tables. Another 8 measured centres have no finished calculation.", "known_error": "In tests in HSE06 on a few centres, the largest coupling of the atom with the most spin changed by up to 7% in a cell twice as large (5 centres, in SiC, AlN, Si₃N₄ and HfO₂), by up to 3% with a higher cutoff and finer grids (9 centres), and by under 1% when relaxed further (10). In the first two of those tests, weaker couplings changed by up to 11% and 6%. All of those were at the Γ point. For five more centres in smaller cells of InGaZnO₄, In₂O₃ and ZnO, three of them at a mean-value point, the higher cutoff and finer grids changed none by over 4%. In narrower gaps the spin reaches further, and the errors are larger: for Se⁺ in Si, in PBEsol, 512 sites on a mesh changed the nearest Si's coupling by about 20%, and a weaker one by over a factor of two. Each PAW file was tested on a few small radicals or free ions, against all-electron X2C in PySCF in the same functional, with the coupling's operator by our own code. Each isotope below has VASP's error in a for the worst test with s-like spin, and for the worst with pure p or d spin, whose a comes from polarisation alone, where there was such a test. Those errors are percentages of the all-electron HSE06 value, and a positive one lies on the side away from zero. With p or d spin, much of r²SCAN's and PBEsol's difference from HSE06 in a is this error in the core's treatment, so b and the atoms' spins compare the functionals more fairly. The field gradients weren't tested in that way. Quadrupole couplings of B, Zn, Ga, Ge and In may be somewhat off. Searching 47 defects again, with three times the random moves, found a state that was over 0.1 eV lower at 5 of their 154 stable charges (3%), all in oxides.", "definitions": "Couplings are for H = S·A·I, with the state's whole spin S, and include the sign of the isotope's magnetic moment. The isotropic part a is the contact term. The axial part b is half of the dipolar principal value of largest size, so an axial tensor has a + 2b along its axis and a − b across it. At g = 2, 28.0 MHz splits a line by 1 mT. Vzz is the electric field gradient's principal value of largest size, and η is |Vxx − Vyy|/|Vzz|. In the methods other than HSE06, b and Vzz are from the principal values whose axes lie nearest to HSE06's. An atom's spin is the net spin, in electrons, of all the space that is nearer to it than to any other atom, so a vacancy's is shared among its neighbours. The parts by angular momentum are those within its PAW sphere, which misses much of a diffuse orbital and can take in some of a neighbour's. Places are in Å from the defect's middle. They and the axes are in the Cartesian frame of the primitive cell below. A small v is a vacancy.", "notes": ["In the search this charge was never the lowest, at any Fermi level in the gap, so it would be seen only out of equilibrium, as after light or irradiation.", "Spin lies in the d shell of Hf. Except in high-spin d⁵ and octahedral d³, the missing orbital term can change its couplings by up to a factor of three, or even their sign."], "structure_in_HSE06": {"in_words": "One Ag lies between the sites, with 6 O at 2.13 to 2.60 Å and 4 Hf at 2.57 to 2.83 Å.", "atoms_as_element_x_y_z_spin": ["Ag 0.00 0.00 0.00 0.22", "O 1.22 -1.71 -0.38 0.00", "O 0.76 1.40 -1.49 0.08", "O -1.90 -1.09 0.75 0.07", "O 0.58 -0.66 2.38 0.02", "O -0.02 2.08 1.50 0.06", "Hf -1.22 0.47 2.22 0.14", "O -1.32 -1.15 -1.92 0.02", "Hf 2.40 0.05 -1.08 0.00", "Hf -0.70 2.62 -0.46 0.13", "Hf -0.69 -2.69 -0.54 0.00", "O -2.40 1.54 0.53 0.07"]}, "spin_on_all_atoms_by_element": {"HSE06": {"Ag": 0.22, "Hf": 0.39, "O": 0.39}, "DD-PBE0": {"Ag": 0.22, "Hf": 0.38, "O": 0.4}, "r²SCAN": {"Ag": 0.21, "Hf": 0.39, "O": 0.4}, "PBEsol": {"Ag": 0.21, "Hf": 0.38, "O": 0.41}}, "isotopes": {"¹⁰⁷Ag": {"I": "1/2", "γ/2π_MHz/T": -1.731, "natural_abundance_percent": 51.839, "tests_on_radicals": {"with pure d spin": {"all_electron_a_in_HSE06_MHz": 108, "VASP's_error_percent": {"HSE06": 2}}, "with s-like spin": {"all_electron_a_in_HSE06_MHz": -1759, "VASP's_error_percent": {"HSE06": 1, "r²SCAN": 1, "PBEsol": 0}}, "VASP's_error_in_b_in_HSE06_percent": 1}}, "¹⁷O": {"I": "5/2", "γ/2π_MHz/T": -5.774, "Q_barn": -0.0256, "natural_abundance_percent": 0.038, "tests_on_radicals": {"with s-like spin": {"all_electron_a_in_HSE06_MHz": -275, "VASP's_error_percent": {"HSE06": 3, "r²SCAN": 15, "PBEsol": 6}}, "with pure p spin": {"all_electron_a_in_HSE06_MHz": -58.8, "VASP's_error_percent": {"HSE06": 5, "r²SCAN": 69, "PBEsol": 19}}, "VASP's_error_in_b_in_HSE06_percent": 2}}, "¹⁷⁷Hf": {"I": "7/2", "γ/2π_MHz/T": 1.728, "Q_barn": 3.37, "natural_abundance_percent": 18.6, "tests_on_radicals": {"with pure d spin": "none", "with s-like spin": {"all_electron_a_in_HSE06_MHz": 511, "VASP's_error_percent": {"HSE06": 10, "r²SCAN": 10, "PBEsol": 12}}, "VASP's_error_in_b_in_HSE06_percent": -7}}}, "about_the_shells": "No symmetry was imposed on the runs. The approximate point group has those of the crystal's operations that keep the nearby atoms within 0.07 Å (0.2 Å in a flexible network, if its bonds match), and the main spins and their couplings within 15%, in HSE06 or on a mesh if one was run. Spins and tensors are averaged over it, since the supercell and its k-point often have less symmetry than the defect. Where they split like nuclei by more than that, the group found is too low. A shell is the nuclei of one element that lie about as far from the defect's middle and whose principal values match within about 5% of the largest, by symmetry or by chance. Its values are their mean, and its place, neighbours and axis are those of one of them. Only the defect's own atoms, those with the most spin and the most strongly coupled are given, and none that lies nearly as close to the defect's image in the next cell. The values are for one frozen structure, whose spin can be gathered on fewer atoms than ESR finds. A real centre that hops or tunnels between like distortions shows their average, and one on another of the host's sites may differ.", "approximate_point_group": "C1", "shells": [{"nucleus": "¹⁰⁷Ag", "count": 1, "role": "the defect's own and the one with the most spin in HSE06", "place_Å": "0.00 0.00 0.00", "neighbours": "3 O at 2.13 to 2.32 Å and 4 Hf at 2.57 to 2.83 Å", "spin_on_each_atom": {"HSE06": 0.222, "DD-PBE0": 0.221, "r²SCAN": 0.215, "PBEsol": 0.207}, "spin_in_its_sphere_in_HSE06": {"s": 0.073, "p": 0.016, "d": -0.01, "f": 0.001}, "isotropic_a_MHz": {"HSE06": -786, "DD-PBE0": -779, "r²SCAN": -792, "PBEsol": -721}, "core's_part_of_a_in_HSE06_MHz": -4.6, "axial_b_MHz": {"HSE06": -11.7, "DD-PBE0": -11.4, "r²SCAN": -10.7, "PBEsol": -8.32}, "principal_values_in_HSE06_MHz": [-810, -775, -774], "axis_of_b_in_HSE06": "0.75 -0.56 -0.34"}, {"nucleus": "¹⁷O", "count": 1, "place_Å": "-1.90 -1.09 0.75", "from_the_nearest_atom_with_the_most_spin_Å": 2.32, "neighbours": "4 Hf at 2.06 to 2.38 Å and 1 Ag at 2.32 Å", "spin_on_each_atom": {"HSE06": 0.068, "DD-PBE0": 0.068, "r²SCAN": 0.066, "PBEsol": 0.068}, "spin_in_its_sphere_in_HSE06": {"s": 0.005, "p": 0.043}, "isotropic_a_MHz": {"HSE06": -47.4, "DD-PBE0": -46.8, "r²SCAN": -48.2, "PBEsol": -40.8}, "core's_part_of_a_in_HSE06_MHz": 7.06, "axial_b_MHz": {"HSE06": -9.32, "DD-PBE0": -9.38, "r²SCAN": -8.96, "PBEsol": -9.16}, "principal_values_in_HSE06_MHz": [-66.0, -38.1, -38.1], "axis_of_b_in_HSE06": "0.86 0.36 -0.35", "quadrupole_coupling_eQVzz/h_MHz": {"HSE06": 1.04, "DD-PBE0": 1.04, "r²SCAN": 1.02, "PBEsol": 1.07}, "η_in_HSE06": 0.53}, {"nucleus": "¹⁷O", "count": 1, "place_Å": "0.76 1.40 -1.49", "from_the_nearest_atom_with_the_most_spin_Å": 2.18, "neighbours": "3 Hf at 2.15 to 2.16 Å and 1 Ag at 2.18 Å", "spin_on_each_atom": {"HSE06": 0.08, "DD-PBE0": 0.08, "r²SCAN": 0.081, "PBEsol": 0.08}, "spin_in_its_sphere_in_HSE06": {"s": 0.004, "p": 0.063}, "isotropic_a_MHz": {"HSE06": -28.6, "DD-PBE0": -28.0, "r²SCAN": -32.8, "PBEsol": -23.6}, "core's_part_of_a_in_HSE06_MHz": 10.9, "axial_b_MHz": {"HSE06": -13.2, "DD-PBE0": -13.2, "r²SCAN": -13.2, "PBEsol": -12.6}, "principal_values_in_HSE06_MHz": [-55.0, -15.5, -15.3], "axis_of_b_in_HSE06": "-0.45 -0.60 0.66", "quadrupole_coupling_eQVzz/h_MHz": {"HSE06": 1.54, "DD-PBE0": 1.56, "r²SCAN": 1.55, "PBEsol": 1.69}, "η_in_HSE06": 0.97}, {"nucleus": "¹⁷⁷Hf", "count": 1, "place_Å": "-3.40 -2.16 1.68", "from_the_nearest_atom_with_the_most_spin_Å": 4.36, "neighbours": "7 O at 2.03 to 2.30 Å", "spin_on_each_atom": {"HSE06": 0.015, "DD-PBE0": 0.016, "r²SCAN": 0.018, "PBEsol": 0.02}, "spin_in_its_sphere_in_HSE06": {"s": 0.001, "p": 0.001, "d": 0.015}, "isotropic_a_MHz": {"HSE06": 38.0, "DD-PBE0": 38.6, "r²SCAN": 35.9, "PBEsol": 42.1}, "axial_b_MHz": {"HSE06": 1.06, "DD-PBE0": 1.08, "r²SCAN": 0.89, "PBEsol": 1.17}, "principal_values_in_HSE06_MHz": [40.1, 37.3, 36.6], "axis_of_b_in_HSE06": "0.71 0.61 -0.34"}, {"nucleus": "¹⁷O", "count": 1, "place_Å": "-2.40 1.54 0.53", "from_the_nearest_atom_with_the_most_spin_Å": 2.9, "neighbours": "4 Hf at 2.11 to 2.32 Å", "spin_on_each_atom": {"HSE06": 0.066, "DD-PBE0": 0.066, "r²SCAN": 0.062, "PBEsol": 0.059}, "spin_in_its_sphere_in_HSE06": {"s": 0.002, "p": 0.03}, "isotropic_a_MHz": {"HSE06": -14.0, "DD-PBE0": -13.5, "r²SCAN": -16.6, "PBEsol": -8.24}, "core's_part_of_a_in_HSE06_MHz": 5.25, "axial_b_MHz": {"HSE06": -7.17, "DD-PBE0": -7.14, "r²SCAN": -6.97, "PBEsol": -6.43}, "principal_values_in_HSE06_MHz": [-28.3, -6.9, -6.75], "axis_of_b_in_HSE06": "0.78 -0.51 -0.35", "quadrupole_coupling_eQVzz/h_MHz": {"HSE06": 0.52, "DD-PBE0": 0.51, "r²SCAN": 0.5, "PBEsol": 0.43}, "η_in_HSE06": 0.38}, {"nucleus": "¹⁷O", "count": 1, "place_Å": "-0.02 2.08 1.50", "from_the_nearest_atom_with_the_most_spin_Å": 2.56, "neighbours": "3 Hf at 2.03 to 2.15 Å", "spin_on_each_atom": {"HSE06": 0.057, "DD-PBE0": 0.057, "r²SCAN": 0.055, "PBEsol": 0.055}, "spin_in_its_sphere_in_HSE06": {"s": 0.001, "p": 0.032}, "isotropic_a_MHz": {"HSE06": -11.9, "DD-PBE0": -11.5, "r²SCAN": -14.8, "PBEsol": -7.97}, "core's_part_of_a_in_HSE06_MHz": 5.65, "axial_b_MHz": {"HSE06": -7.48, "DD-PBE0": -7.46, "r²SCAN": -7.25, "PBEsol": -6.86}, "principal_values_in_HSE06_MHz": [-26.9, -4.6, -4.31], "axis_of_b_in_HSE06": "-0.17 0.80 0.57", "quadrupole_coupling_eQVzz/h_MHz": {"HSE06": 0.76, "DD-PBE0": 0.73, "r²SCAN": 0.65, "PBEsol": 0.66}, "η_in_HSE06": 0.92}, {"nucleus": "¹⁷⁷Hf", "count": 1, "place_Å": "-1.22 0.47 2.22", "from_the_nearest_atom_with_the_most_spin_Å": 2.57, "neighbours": "7 O at 2.09 to 2.32 Å and 1 Ag at 2.57 Å", "spin_on_each_atom": {"HSE06": 0.138, "DD-PBE0": 0.136, "r²SCAN": 0.133, "PBEsol": 0.12}, "spin_in_its_sphere_in_HSE06": {"s": 0.001, "p": 0.004, "d": 0.125}, "isotropic_a_MHz": {"HSE06": 12.0, "DD-PBE0": 12.4, "r²SCAN": 7.87}, "axial_b_MHz": {"HSE06": 6.99, "DD-PBE0": 7.07, "r²SCAN": 6.26, "PBEsol": 6.65}, "principal_values_in_HSE06_MHz": [25.9, 6.08, 3.86], "axis_of_b_in_HSE06": "-0.52 0.18 0.84"}, {"nucleus": "¹⁷⁷Hf", "count": 1, "place_Å": "-0.70 2.62 -0.46", "from_the_nearest_atom_with_the_most_spin_Å": 2.75, "neighbours": "7 O at 2.06 to 2.27 Å and 1 Ag at 2.75 Å", "spin_on_each_atom": {"HSE06": 0.129, "DD-PBE0": 0.128, "r²SCAN": 0.124, "PBEsol": 0.109}, "spin_in_its_sphere_in_HSE06": {"s": 0.001, "p": 0.002, "d": 0.109}, "isotropic_a_MHz": {"HSE06": 5.67, "DD-PBE0": 6.37, "r²SCAN": 2.17}, "axial_b_MHz": {"HSE06": 4.59, "DD-PBE0": 4.67, "r²SCAN": 4.03, "PBEsol": 4.1}, "principal_values_in_HSE06_MHz": [14.8, 2.21, -0.04], "axis_of_b_in_HSE06": "-0.10 0.99 -0.13"}], "agreement_between_methods": {"about": "Each is against HSE06. The overlap is 1 − Σ|s − s′|/Σ(|s| + |s′|) over all atoms, and is 1 where their spins are the same. The counts and the mean are over the shells above that have a principal value of 5 MHz or more in HSE06, and the mean is of the changes' sizes, in the principal value whose axis lies nearest to that of HSE06's largest. DD-PBE0 has nearly HSE06's share of exact exchange in this host, so their agreement is little test.", "DD-PBE0": {"overlap_of_the_atoms'_spins": 0.99, "shells_with_the_same_sign_of_a": "8 of 8", "same_strongest_shell": true, "mean_change_in_the_largest_principal_value_percent": 2}, "r²SCAN": {"overlap_of_the_atoms'_spins": 0.97, "shells_with_the_same_sign_of_a": "8 of 8", "same_strongest_shell": true, "mean_change_in_the_largest_principal_value_percent": 10}, "PBEsol": {"overlap_of_the_atoms'_spins": 0.93, "shells_with_the_same_sign_of_a": "8 of 8", "same_strongest_shell": true, "mean_change_in_the_largest_principal_value_percent": 12}}, "host_crystal": {"space_group": "P2_1/c", "primitive_cell_Å": ["5.1136 0.0000 -0.0068", "0.0000 5.1816 0.0000", "-0.8647 0.0000 5.2237"], "supercell_matrix": [[-1, 2, -1], [1, 2, 1], [2, -1, -1]], "nearest_image_Å": 12.4}, "run_times": ["a rough start in PBEsol or PBEsol+U, an HSE06 relaxation, and the couplings in HSE06 and then in the three other methods, in VASP (145 atoms): 10,193 s on 16 vCPUs (Intel Xeon)."]}